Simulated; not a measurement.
{"formula": "Ru2Ga", "space_group": "I4/mmm", "property": "plasma frequency and Fermi velocity", "method": {"name": "r²SCAN", "program": "The DFT code and BoltzTraP2 26.3.1", "known_error": "In our tests on 28 metals, its plasma frequencies missed the measured ones by 13% in the median and were mostly too high, most of all in the magnets Fe and FeSn, at 1.7 and 2.6 times the measured."}, "notes": ["BoltzTraP2 interpolated the bands from 456 irreducible k-points. The sums over the Fermi surface are at 300 K, without spin–orbit coupling. The plasma frequency is Drude's, unscreened. All electrons are taken to have one mean free path λ, which isn't calculated. Correlations that make electrons heavier are left out."], "values": {"plasma_frequency_eV": 4.8, "rms_fermi_velocity_1e5_m_per_s": 4.35, "resistivity_times_mean_free_path_1e-16_ohm_m2": 10.1, "lowest_plasma_frequency_eV": 4.19, "highest_plasma_frequency_eV": 5.07, "resistivity_times_mean_free_path_along_best_axis_1e-16_ohm_m2": 8.99, "resistivity_times_mean_free_path_along_worst_axis_1e-16_ohm_m2": 13.2}, "structure": {"cell": {"a": 2.755, "c": 10.896}, "sites": [["Ru", "4e", 0, 0, 0.3274], ["Ga", "2a", 0, 0, 0]], "relaxed_in": "r²SCAN", "starting_structure": "a calculated one from the Alexandria database"}, "ground_state": {"method": "r²SCAN", "program": "dft", "energy_above_hull_meV_per_atom": 65, "magnetic_order": "none"}, "notes_on_the_results": {"notes": ["The plasma frequency is 5.07 eV in the ab plane and 4.19 along c, with a root mean square of 4.80. On their own k-mesh, these sums have 0.64 states per eV and atom at the Fermi level.", "The resistivity times λ is 8.99 × 10⁻¹⁶ Ω m² in the ab plane and 13.2 along c, with a harmonic mean of 10.1."]}, "run_times": {"this_property": ["r²SCAN single point with band energies, 3 runs (3 atoms, 1,125 k-points): from 8 s (bands at 161 k-points) to 13 s (bands at 320 k-points) on 4 vCPUs (Intel Xeon), summing to 33 s.", "BoltzTraP2, band interpolation and Boltzmann transport, 2 runs (3 atoms, 5 bands): 7 s (161 irreducible k-points) and 11 s (456 irreducible k-points) on 4 vCPUs (AMD EPYC).", "Together these used 3.4 vCPU-minutes."]}}